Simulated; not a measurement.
{"title": "Selective deposition: the packing of a layer of Hacac [acetylacetone (enol)] on amorphous Si₃N₄ with 4.3 NH₂ and 4.3 NH per nm²", "series": [{"series": "Selective deposition: a layer of Hacac [acetylacetone (enol)] on each surface", "what_changes": "the surface"}, {"series": "Selective deposition: a layer of each inhibitor on amorphous Si₃N₄ with 4.3 NH₂ and 4.3 NH per nm²", "what_changes": "the inhibitor"}], "layer": "a layer of C₅H₇O₂ from Hacac, held by O–Si bonds, in place of some of the face's NH₂", "equation": "Hacac + NH₂* → C₅H₇O₂* + NH₃", "notation": "A star marks what is bound to the surface.", "method": {"slab": "The slab was cut from a glass that learned NEP potentials quenched from the melt, and that r²SCAN+rVV10 relaxed to zero stress. Its lower part is held, and the cut bonds there are capped with H. The learned PET-MAD-S 1.6 annealed both the glass and the slab's top, and r²SCAN+rVV10 then chose among several forms. For this record DFT relaxed all but the 39 held atoms of the slab's 105 (Si₃₁N₄₆H₂₈), in a periodic cell of 10.73 by 10.87 Å at 87° (1.16 nm²) that is 27.5 Å high.", "dft": "Plane-wave PAW DFT, with a cutoff of 540 eV (around which the plane waves fade out), the Γ point alone, Gaussian smearing of 0.01 eV and a dipole correction. Each gas is one molecule in a box, at the same cutoff. Structures were converged on r²SCAN+rVV10's own forces, nearly always to 0.04 eV/Å, and to 0.1 unless a doubt says otherwise, by our optimiser, in which a learned potential only chooses the next point. Each energy is then a single point with a search for lower electronic states, magnetic ones included. The values in HSE06-D3(BJ), optB88-vdW, rev-vdW-DF2 and ωB97M-V are such single points on r²SCAN+rVV10's structures, and not those methods' own minima or saddles.", "form": "Its form is the product of a first reaction on the clean face: condensation of its O–H with the face's N–H group. Our rule on r²SCAN+rVV10's rates picked it as the likeliest to last, of the forms that were calculated.", "search": "Molecules were added one at a time, from 405 starts in all, which the potential PET-MAD (PET-MAD-S 1.6, learned from r²SCAN without spin), with D3(BJ) added, relaxed and ranked. In that search each took the lowest site that was left, and the earlier ones kept theirs, though DFT may have preferred other sites at each coverage. The best were also annealed from 450 K with a second learned potential. At each listed coverage DFT took a few steps from the best few of each search, and relaxed the lowest. A lower packing may exist."}, "known_errors": ["This method's transition states missed our check against measurements: r²SCAN+rVV10 put 18 of 19, mostly of small molecules on silicon and metals, lower against the gas than experiments do, and was off by 0.38 eV on average (76% of their mean size, or 3.7 decades in a rate at 250 °C), and rev-vdW-DF2 by 0.30 eV (59%). A second check judged r²SCAN+rVV10's mean errors by pass marks that we fixed beforehand. Its measurements are mostly of small molecules, and its desorptions mostly of weakly bound ones, near 200 K. The 55 free-energy barriers to desorption from metals were 22% off, mostly too high, which passes, but is no better than guessing one value for all (rev-vdW-DF2 was 30% off, mostly too low, and misses). Without Au and Ag r²SCAN+rVV10's error is 32%, which would miss. The 31 on bare oxides and graphite were 18% off, which passes (rev-vdW-DF2 was 29% off, and misses). The 20 prefactors of desorption were 1.5 decades off, mostly too high, which only just passes, but is no better than guessing one value for all. The 16 free-energy barriers to a first reaction on metals were 26% off, mostly too low, which misses (rev-vdW-DF2 was 26% off, mostly too low, and misses). The 14 free-energy barriers to a layer's decomposition on metals were 51% off, mostly too high, which misses, and is no better than guessing one value for all (rev-vdW-DF2 was 50% off, and misses). The worst was four times too high, in a perfect layer that left its fragments no free site, and 3 more layers gave no value. The 10 chances that a precursor reacts at a collision were 4.2 decades off, too high in 8, which misses, and is no better than guessing one value for all (rev-vdW-DF2 was 4.0 decades off, too high in 8, and misses). About half of those references are our estimates from the dose that saturates a face, whereas the calculation is for its best site. The 12 chances that H₂ or CH₄ reacts at a collision with a metal were 1.6 decades off, too high in 12, which passes (rev-vdW-DF2 was 1.0 decades off, too high in 10, and passes). The 43 full layers' densities were 27% off, which misses. On metals the outcome was right for 42 of 43 molecules that react on heating, and 18 of 27 that leave whole, which misses. Another 5 of its slowest cases hadn't ended. No rate was checked for a precursor of Mo, Ru or Hf, on a native oxide, or for any precursor on a layer.", "Of 30 random early layers that were searched again, twice as hard and from another seed, 28 (nine on conductors) were compared in r²SCAN+rVV10, as the other two had since been given another form. The full layer's count changed in 10 (36%), by one molecule in seven and by two in three, so its density is rough. At the same coverage the mean energy of adding moved by 0.05 eV on average (4% of its mean size), either way. The first molecule's moved by over 0.1 eV in five, and by 0.69 eV (32%) at most.", "This is one patch of 1.2 nm² of one glass, whose sites differ from each other and from other patches'. Its top has tetrahedra that share an edge, which may be unusually reactive.", "Every molecule takes one form, that of the first on the clean face, and counts only if it lies about as close to the face as that. Later reactions, such as further bonds to the face or cross-links, are left out, as are the barriers to adding each molecule. The cell holds a whole number of molecules, so the density comes in steps of 0.86 per nm². A real layer has disorder and gaps that so small a cell can't show.", "Energies are electronic ones, extrapolated to no smearing, with no zero-point, thermal or entropy terms and no spin–orbit coupling. They hold for this slab and coverage, and the slab's size wasn't varied for this case.", "These are calculated steps on ideal slabs, and no forecast of whether or where a film grows, even where the methods agree. A rule that we built on such steps called 22 of 50 published cases of selective deposition rightly (44%), where always saying “no selectivity” gets 25.", "The Si₃N₄ slab isn't in its lowest form. The values here count from the slab as it was prepared, unless they say otherwise."], "coverages": {"about": "An energy of adding is the equation's, for each molecule that was added since the row before, and is negative where that is favourable. Heights are those of each molecule's top atom above the clean face's four highest heavy atoms. The hidden share and the widest opening (a circle's diameter) are of the molecules' van der Waals spheres, seen from straight above. The spacing is the mean distance to the nearest molecule's foot. Charges are Bader's, for each molecule's largest fragment. All but the energies are r²SCAN+rVV10's.", "in_order": [{"molecules": 0, "per_nm2": 0.0, "protons_on_the_face": {"N–H": 15}, "dipole_e_Å": 0.48, "levels_from_the_vacuum_eV": {"highest_filled": -4.53, "lowest_empty": -0.76}}, {"molecules": 1, "per_nm2": 0.9, "energy_of_adding_eV": {"r²SCAN+rVV10": -0.43, "rev-vdW-DF2": -0.37, "optB88-vdW": -0.56, "HSE06-D3(BJ)": -0.5, "ωB97M-V": -0.58}, "bonds_to_the_face": {"O–Si": {"for_each_molecule": 1.0, "mean_Å": 1.7}}, "hydrogen_bonds": {"the face's N–H to its O": {"for_each_molecule": 2.0, "mean_Å": 2.18}}, "heights_Å": [4.0], "spacing_Å": 10.7, "hidden_share": 0.27, "widest_opening_Å": 7.3, "charge_e": -0.89, "protons_on_the_face": {"N–H": 13}, "dipole_e_Å": 0.44, "levels_from_the_vacuum_eV": {"highest_filled": -4.58, "lowest_empty": -1.89}}, {"molecules": 2, "per_nm2": 1.7, "bonds_to_the_face": {"O–Si": {"for_each_molecule": 1.0, "mean_Å": 1.68}}, "hydrogen_bonds": {"the face's N–H to its O": {"for_each_molecule": 2.0, "mean_Å": 2.09}}, "heights_Å": [3.8, 3.9], "spacing_Å": 5.6, "hidden_share": 0.54, "widest_opening_Å": 5.4, "charge_e": -0.88, "protons_on_the_face": {"N–H": 11}, "dipole_e_Å": 0.48, "levels_from_the_vacuum_eV": {"highest_filled": -4.54, "lowest_empty": -1.92}}, {"molecules": 3, "per_nm2": 2.6, "bonds_to_the_face": {"O–Si": {"for_each_molecule": 1.0, "mean_Å": 1.67}}, "hydrogen_bonds": {"the face's N–H to its O": {"for_each_molecule": 1.3, "mean_Å": 2.06}}, "heights_Å": [3.5, 4.0, 4.2], "spacing_Å": 4.1, "hidden_share": 0.77, "widest_opening_Å": 2.9, "charge_e": -0.87, "protons_on_the_face": {"N–H": 9}, "dipole_e_Å": 0.01, "levels_from_the_vacuum_eV": {"highest_filled": -5.27, "lowest_empty": -2.4}}, {"molecules": 4, "per_nm2": 3.4, "is": "the full layer", "bonds_to_the_face": {"O–Si": {"for_each_molecule": 1.0, "mean_Å": 1.68}}, "hydrogen_bonds": {"the face's N–H to its O": {"for_each_molecule": 1.0, "mean_Å": 2.02}}, "heights_Å": [3.4, 4.0, 4.0, 4.6], "spacing_Å": 4.0, "hidden_share": 0.93, "widest_opening_Å": 1.2, "charge_e": -0.87, "protons_on_the_face": {"N–H": 7}, "dipole_e_Å": 0.11, "levels_from_the_vacuum_eV": {"highest_filled": -5.1, "lowest_empty": -2.31}}, {"molecules": 5, "per_nm2": 4.3, "is": "one more than the full layer", "bonds_to_the_face": {"O–Si": {"for_each_molecule": 1.0, "mean_Å": 1.67}}, "hydrogen_bonds": {"the face's N–H to its O": {"for_each_molecule": 0.8, "mean_Å": 2.02}}, "heights_Å": [3.9, 4.1, 4.3, 4.8, 5.3], "spacing_Å": 3.3, "hidden_share": 0.99, "widest_opening_Å": 0.6, "charge_e": -0.86, "protons_on_the_face": {"N–H": 5}, "dipole_e_Å": 0.24, "levels_from_the_vacuum_eV": {"highest_filled": -4.88, "lowest_empty": -2.01}}]}, "full_layer": {"criterion": "By our own criterion the layer is full once further molecules would each gain over 0.5 eV less than the first, on average. That is the least limit that we use.", "molecules": 4, "per_nm2": 3.4, "count_by_each_method_among_the_listed_coverages": {"r²SCAN+rVV10": 4, "rev-vdW-DF2": 4, "optB88-vdW": 4, "HSE06-D3(BJ)": 3, "ωB97M-V": 4}}, "values": [{"quantity": "the energy of adding the first molecule", "eV": {"r²SCAN+rVV10": -0.43, "rev-vdW-DF2": -0.37, "optB88-vdW": -0.56, "HSE06-D3(BJ)": -0.5, "ωB97M-V": -0.58}, "agreement": "The slab's 5 methods with dispersion agree on the sign, and span 0.21 eV, or 49% of r²SCAN+rVV10's value."}, {"quantity": "the mean energy of adding a molecule, up to the full layer", "eV": {"r²SCAN+rVV10": -0.29, "rev-vdW-DF2": -0.21, "optB88-vdW": -0.44, "HSE06-D3(BJ)": -0.3, "ωB97M-V": -0.49}, "agreement": "The slab's 5 methods with dispersion agree on the sign, and span 0.28 eV, or 97% of r²SCAN+rVV10's value."}], "structure": {"about": "The full layer as r²SCAN+rVV10 relaxed it, in Å, without the hydrogens on carbon. The vacuum lies along +z.", "cell_in_the_plane": [[10.73, 0.0], [0.59, 10.85]], "molecules": ["C -0.03 5.95 18.02; C 0.18 5.36 16.64; O -0.74 4.78 16.06; C 1.52 5.52 16.11; C 1.98 5.22 14.87; C 3.43 5.27 14.56; O 1.16 4.85 13.89", "C -1.41 0.18 15.95; C -0.25 -0.38 16.73; O -0.38 -1.40 17.40; C 1.01 0.35 16.75; C 1.48 1.26 15.86; C 2.79 1.94 16.02; O 0.78 1.62 14.76", "C 4.24 7.92 17.39; C 5.01 8.00 16.08; O 4.40 8.15 15.03; C 6.45 7.87 16.19; C 7.36 7.73 15.19; C 8.82 7.71 15.47; O 6.99 7.59 13.91", "C 5.71 0.25 17.39; C 5.87 0.91 16.04; O 5.62 0.28 15.01; C 6.27 2.30 16.06; C 6.37 3.16 15.01; C 6.63 4.61 15.26; O 6.22 2.86 13.73"], "atoms_of_the_face_that_they_are_bonded_to": "Si 6.46 1.72 12.53; Si 1.41 4.23 12.34; Si 7.93 7.52 12.52; Si 1.28 1.37 13.20"}, "notes_on_the_results": {"doubts": ["By r²SCAN+rVV10 this form wouldn't be taken up in 100 s at 100 Pa and then stay for a second, between 100 and 300 °C, so the layer may not form."]}, "run_times": ["search for a layer's packing with the learned potential PET-MAD and D3(BJ), 5 runs (119 to 175 atoms): 383 to 724 s each on 32 vCPUs (AMD EPYC).", "r²SCAN+rVV10 relaxation, with the learned potential PET-MAD choosing the steps, 3 runs (105 to 138 atoms): 14 to 94 s each on 16 vCPUs (AMD EPYC).", "r²SCAN+rVV10 single point, with a search for lower electronic states, 8 runs (105 to 160 atoms): 32 to 180 s each on 16 vCPUs (AMD EPYC).", "anneals by molecular dynamics, and relaxations with a learned potential, and not DFT, 5 runs (116 to 160 atoms): 34 to 74 s each on one shared H100.", "r²SCAN+rVV10 start of a relaxation, with the learned potential PET-MAD choosing the steps, 25 runs (116 to 160 atoms): 31 to 132 s each on 16 vCPUs (AMD EPYC).", "r²SCAN+rVV10 relaxation of a molecule in the DFT code, with the learned potential PET-MAD choosing the steps, 2 runs (4 to 15 atoms): 17 to 35 s each on 8 vCPUs (AMD EPYC).", "r²SCAN+rVV10 single point of a molecule in the DFT code, with a search for lower electronic states, 2 runs (4 to 15 atoms): 32 s each on 8 vCPUs (AMD EPYC, Intel Xeon).", "search for a layer's weakest molecule with the learned potential PET-MAD and D3(BJ) (161 atoms): 139 s on 16 vCPUs (Intel Xeon).", "rev-vdW-DF2 single point, with a search for lower electronic states, 7 runs (105 to 160 atoms): 25 to 72 s each on 16 vCPUs (AMD EPYC).", "optB88-vdW single point, with a search for lower electronic states, 7 runs (105 to 160 atoms): 31 to 65 s each on 16 vCPUs (AMD EPYC).", "HSE06-D3(BJ) single point, with a search for lower electronic states, 7 runs (105 to 160 atoms): 14 to 20 s each on one H200.", "ωB97M-V single point, with a search for lower electronic states, 7 runs (105 to 160 atoms): 24 to 36 s each on one H200.", "rev-vdW-DF2 single point of a molecule in the DFT code, with a search for lower electronic states, 2 runs (4 to 15 atoms): 20 s each on 8 vCPUs (AMD EPYC).", "optB88-vdW single point of a molecule in the DFT code, with a search for lower electronic states, 2 runs (4 to 15 atoms): 18 to 19 s each on 8 vCPUs (AMD EPYC).", "HSE06-D3(BJ) single point of a molecule in the DFT code, with a search for lower electronic states, 2 runs (4 to 15 atoms): 22 to 26 s each on 8 vCPUs (AMD EPYC).", "ωB97M-V single point of a molecule in the DFT code, with a search for lower electronic states, 2 runs (4 to 15 atoms): 58 to 61 s each on 8 vCPUs (AMD EPYC)."]}